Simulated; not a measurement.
{"formula": "Y2Sc", "space_group": "C2/m", "property": "plasma frequency and Fermi velocity", "method": {"name": "r²SCAN", "program": "The DFT code and BoltzTraP2 26.3.1", "known_error": "In our tests on 28 metals, its plasma frequencies missed the measured ones by 13% in the median and were mostly too high, most of all in the magnets Fe and FeSn, at 1.7 and 2.6 times the measured."}, "notes": ["BoltzTraP2 interpolated the bands from 405 irreducible k-points. The sums over the Fermi surface are at 300 K, without spin–orbit coupling. The plasma frequency is Drude's, unscreened. All electrons are taken to have one mean free path λ, which isn't calculated. Correlations that make electrons heavier are left out.", "These are the figures of the magnetic order that is given, and can change much with that order.", "The remaining notes are on the crystal's structure and ground state.", "r²SCAN can give a metal moments that are too large, or that the real one lacks, and can choose the wrong order."], "caution": "The crystal's structure or ground state is in some doubt; see the notes after the results.", "structure": {"cell": {"a": 12.771, "b": 3.555, "c": 8.316, "beta": 104.11}, "sites": [["Y", "4i", 0.1338, 0, 0.0338], ["Y", "4i", 0.184, 0, 0.6365], ["Sc", "4i", 0.4696, 0, 0.6921]], "relaxed_in": "r²SCAN", "starting_structure": "a calculated one from the Alexandria database"}, "values": {"plasma_frequency_eV": 1.92, "rms_fermi_velocity_1e5_m_per_s": 2.34, "resistivity_times_mean_free_path_1e-16_ohm_m2": 32.3, "lowest_plasma_frequency_eV": 1.24, "highest_plasma_frequency_eV": 2.53, "resistivity_times_mean_free_path_along_best_axis_1e-16_ohm_m2": 18.6, "resistivity_times_mean_free_path_along_worst_axis_1e-16_ohm_m2": 72.0}, "ground_state": {"method": "r²SCAN", "program": "dft", "energy_above_hull_meV_per_atom": 31, "magnetic_order": "antiferromagnetic", "kind_of_order_is_decided_in_this_method": false}, "notes_on_the_results": {"notes": ["The plasma frequency is 2.53 eV along b, 1.78 at 3° from the normal to the ab plane and 1.24 at 3° from a, with a root mean square of 1.92. On their own k-mesh, these sums have 0.79 states per eV and atom at the Fermi level.", "The resistivity times λ is 18.6 × 10⁻¹⁶ Ω m² along b, 39.7 at 4° from the normal to the ab plane and 72.0 at 4° from a, with a harmonic mean of 32.3.", "The remaining notes are on the crystal's structure and ground state.", "The magnetic order is undecided, since the lowest states are too close to rank with confidence."]}, "run_times": {"this_property": ["r²SCAN single point with band energies, 5 runs (12 atoms, 240 k-points, spin-polarised): from 43 s (bands at 64 k-points) to 76 s (bands at 320 k-points) on 16 vCPUs (AMD EPYC), summing to 5.1 min.", "BoltzTraP2, band interpolation and Boltzmann transport, 3 runs (12 atoms): from 4 s (22 bands, 64 irreducible k-points) to 6 s (22 bands, 405 irreducible k-points) on 4 vCPUs (AMD EPYC), summing to 14 s.", "Together these used 82 vCPU-minutes."]}}